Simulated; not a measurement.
{"material": "amorphous Zr₆₇Ti₃₃ oxide", "family": "amorphous high-κ oxides", "design": {"base": "Zr", "second": "Ti", "second_percent": 33, "third": null, "third_percent": 0, "fourth": null, "fourth_percent": 0, "nitrogen": 0}, "nominal_atomic_percent": {"O": 66.67, "Ti": 11.0, "Zr": 22.33}, "method": "One cell of this glass, which learned potentials quenched from the melt and DFT then relaxed. One cell's values scatter about the glass's. Springs kept the hot anions from pairing. So fast a quench leaves more disorder than a real glass has, and the composition may really crystallise or unmix. VASP then calculated the cells in r²SCAN+rVV10 at one k-point, without spin. A cell counts as relaxed if no force is over 0.15 eV/Å. A learned potential proposes how the ions follow a strain or a field, and directions in which it slides are pinned. That can leave one cell's modulus a fifth too high. The moduli are Voigt's averages, an upper bound. Neighbours are counted within 1.32 times the cation's usual distance to its three nearest anions, and their means are over the cations. The mean bond length averages each kind of bond's median. The formation energy is from the elements' crystals and molecules, whose runs had their own cutoff and k-meshes, with no correction. The electrons' responses are plain r²SCAN's. The spectrum is of independent electrons on a finer mesh, with the empty bands raised by HSE06's shift. Tauc's line is fitted where α is 30,000 to 200,000 per cm, and no gap is given where it ends well below the cells' lowest transitions. The index is at 633 nm, from ε∞ in a finite field, with that spectrum's dispersion.", "check_against_measurements": {"summary": "Against measurements on dense films and bulk glasses of oxides and oxynitrides, this method's mean error, and its root-mean-square error in a change, were: density 1% low and 5% (45 cases); Young's modulus 18% low and 21% (29 cases); index 1% high and 3% (34 cases); dielectric constant κ 3% low and 37% (76 cases); Tauc gap 13% low and 23% (31 cases, and 1 with no value). Over amorphous materials of all sorts, they were 1% high and 2% for 50 bond lengths, and 1% high and 13% for 53 coordination numbers. No formation energy or thermal conductivity was compared.", "properties": {"density": {"bar": "met", "least_change_taken_as_resolved": "12%"}, "Young's modulus": {"bar": "missed, with an error in a change of 21% (23% among films), against a bar of 11% and 64% for predicting no change", "least_change_taken_as_resolved": "26%"}, "refractive index": {"bar": "missed, with an error in a change of 4.1% among films, against a bar of 3.5% and 19% for predicting no change", "least_change_taken_as_resolved": "7%"}, "dielectric constant κ": {"bar": "missed, with an error in a change of 37% (45% among films), against a bar of 15% and 90% for predicting no change", "least_change_taken_as_resolved": "57%"}, "Tauc gap": {"bar": "missed, with an error in a change of 23%, against a bar of 9% and 39% for predicting no change", "least_change_taken_as_resolved": "26%"}, "mean bond length": {"bar": "missed, with an error in a change of 2.7% among films, against a bar of 2% and 22% for predicting no change", "least_change_taken_as_resolved": "4%"}, "mean coordination number": {"bar": "missed, with an error in a change of 13% (15% among films), against a bar of 10% and 69% for predicting no change", "least_change_taken_as_resolved": "17%"}}}, "known_limit": "In the comparison with measurements, five of nine films with much La or Zr had a calculated κ of 1.6 to 1.8 times the measured one, though two of LaLuO₃ had a third too little. So a rise in κ that comes from adding either may not be real.", "atoms_in_the_cell": {"O": 66, "Ti": 11, "Zr": 22}, "density_g_per_cm3": 5.059, "youngs_modulus_gpa": 154.191, "mean_coordination": 6.182, "mean_bond_length_angstrom": 2.073, "formation_energy_ev_per_atom": -3.541, "static_dielectric_constant": 26.649, "refractive_index": 2.286, "tauc_gap_ev": 4.34, "bulk_modulus_gpa": 133.703, "shear_modulus_gpa": 58.951, "electronic_dielectric_constant": 4.995, "hse06_gap_between_levels_at_gamma_ev": 4.261, "failures": [], "structure_from_the_learned_potential": {"cubic_cell_side_angstrom": 10.575, "positions_angstrom": {"O": [[6.075, 2.531, 6.682], [1.601, 9.806, 2.874], [3.766, 0.801, 0.763], [2.357, 6.77, 2.897], [5.923, 7.583, 5.034], [2.592, 0.606, 6.049], [9.767, 0.804, 9.965], [6.142, 6.138, 8.216], [10.296, 1.162, 4.531], [9.575, 6.398, 0.754], [0.525, 7.697, 9.087], [6.9, 8.599, 2.642], [6.526, 6.853, 0.045], [3.339, 5.629, 8.861], [2.913, 1.066, 3.304], [7.74, 3.878, 8.318], [3.181, 2.899, 7.662], [0.432, 4.91, 2.768], [9.09, 3.547, 0.077], [4.316, 7.649, 10.124], [10.093, 2.805, 7.281], [5.26, 10.524, 6.124], [7.316, 1.037, 9.2], [3.426, 8.588, 4.787], [4.486, 2.44, 4.987], [6.127, 4.984, 3.989], [9.758, 5.608, 5.377], [9.077, 9.032, 8.379], [7.537, 1.584, 1.237], [7.712, 10.219, 6.349], [4.602, 5.09, 6.213], [8.201, 7.218, 6.789], [0.095, 7.827, 2.751], [0.755, 5.188, 7.904], [3.673, 4.708, 3.25], [3.593, 8.785, 1.909], [6.139, 10.178, 0.657], [8.407, 6.242, 3.03], [7.496, 4.559, 5.962], [8.408, 3.323, 3.349], [5.115, 6.635, 2.514], [0.025, 1.967, 1.615], [9.073, 5.935, 8.883], [1.758, 6.775, 0.401], [8.291, 8.731, 0.104], [2.366, 3.004, 1.844], [4.226, 4.94, 0.705], [9.028, 10.209, 1.938], [1.719, 3.271, 5.442], [6.333, 9.058, 8.461], [7.322, 1.042, 4.136], [5.319, 3.893, 9.049], [1.273, 9.555, 0.404], [2.287, 5.847, 5.233], [0.278, 10.329, 7.045], [5.503, 2.778, 2.744], [5.184, 10.446, 3.218], [6.99, 4.474, 1.129], [4.696, 0.927, 8.39], [2.846, 7.392, 7.157], [1.724, 1.748, 9.995], [0.547, 8.167, 5.56], [0.882, 4.38, 10.561], [2.253, 9.56, 8.433], [8.455, 8.502, 4.501], [5.38, 2.394, 0.244]], "Ti": [[0.076, 6.011, 9.851], [7.965, 0.028, 0.193], [5.487, 4.729, 2.147], [5.023, 5.853, 9.7], [6.451, 0.055, 7.761], [6.098, 4.315, 7.35], [0.031, 2.486, 10.452], [5.503, 1.156, 1.616], [1.669, 8.225, 1.808], [3.447, 9.825, 3.452], [4.205, 1.477, 6.559]], "Zr": [[2.608, 4.904, 7.05], [8.772, 8.109, 2.04], [4.225, 6.399, 4.456], [0.655, 1.673, 6.154], [5.489, 8.213, 1.223], [6.594, 9.598, 4.603], [6.555, 2.967, 4.598], [7.653, 7.505, 8.912], [8.999, 1.353, 3.026], [2.134, 9.11, 6.398], [0.629, 6.428, 4.245], [9.393, 4.689, 7.22], [2.618, 7.655, 9.129], [2.921, 2.968, 3.861], [9.101, 4.679, 1.917], [0.258, 9.79, 9.141], [2.236, 5.052, 1.548], [3.786, 2.209, 9.574], [7.606, 6.379, 4.908], [9.302, 8.911, 6.345], [7.17, 3.029, 10.052], [1.896, 0.844, 1.485]]}}, "structure_relaxed_by_dft": {"cubic_cell_side_angstrom": 10.562, "positions_angstrom": {"O": [[6.059, 2.522, 6.664], [1.606, 9.783, 2.891], [3.758, 0.804, 0.758], [2.372, 6.775, 2.892], [5.921, 7.575, 5.034], [2.595, 0.608, 6.03], [9.736, 0.801, 9.959], [6.144, 6.117, 8.192], [10.275, 1.161, 4.551], [9.554, 6.391, 0.751], [0.52, 7.703, 9.078], [6.882, 8.603, 2.649], [6.499, 6.825, 0.026], [3.333, 5.609, 8.851], [2.863, 1.085, 3.315], [7.719, 3.876, 8.302], [3.17, 2.891, 7.653], [0.455, 4.9, 2.767], [9.083, 3.538, 0.061], [4.294, 7.626, 10.126], [10.096, 2.796, 7.335], [5.234, 10.5, 6.12], [7.293, 1.028, 9.182], [3.437, 8.568, 4.769], [4.463, 2.456, 4.966], [6.127, 4.994, 3.977], [9.743, 5.595, 5.382], [9.054, 9.051, 8.382], [7.528, 1.58, 1.235], [7.683, 10.193, 6.339], [4.599, 5.075, 6.213], [8.198, 7.214, 6.785], [0.106, 7.811, 2.733], [0.754, 5.197, 7.924], [3.683, 4.706, 3.235], [3.596, 8.814, 1.897], [6.128, 10.18, 0.664], [8.414, 6.226, 3.03], [7.484, 4.54, 5.954], [8.418, 3.322, 3.332], [5.101, 6.642, 2.494], [0.026, 1.95, 1.607], [9.06, 5.933, 8.878], [1.751, 6.769, 0.398], [8.247, 8.699, 0.121], [2.377, 3.003, 1.824], [4.233, 4.928, 0.701], [9.013, 10.195, 1.926], [1.695, 3.282, 5.465], [6.295, 9.031, 8.462], [7.318, 1.049, 4.136], [5.31, 3.889, 9.036], [1.252, 9.562, 0.422], [2.281, 5.814, 5.205], [0.291, 10.309, 7.04], [5.514, 2.786, 2.737], [5.17, 10.471, 3.221], [6.989, 4.463, 1.128], [4.695, 0.935, 8.379], [2.845, 7.359, 7.121], [1.709, 1.733, 9.96], [0.552, 8.147, 5.557], [0.88, 4.372, 0.001], [2.276, 9.532, 8.423], [8.458, 8.48, 4.491], [5.372, 2.407, 0.25]], "Ti": [[0.087, 6.002, 9.834], [7.96, 0.011, 0.191], [5.493, 4.727, 2.151], [5.028, 5.828, 9.68], [6.432, 0.039, 7.754], [6.075, 4.324, 7.331], [0.026, 2.466, 10.414], [5.508, 1.167, 1.613], [1.694, 8.215, 1.808], [3.442, 9.838, 3.46], [4.21, 1.486, 6.543]], "Zr": [[2.592, 4.89, 7.03], [8.767, 8.093, 2.054], [4.218, 6.412, 4.441], [0.656, 1.667, 6.176], [5.478, 8.209, 1.209], [6.577, 9.58, 4.591], [6.546, 2.957, 4.595], [7.651, 7.502, 8.897], [9.001, 1.355, 3.026], [2.147, 9.093, 6.384], [0.621, 6.421, 4.239], [9.372, 4.677, 7.228], [2.619, 7.621, 9.103], [2.883, 2.989, 3.861], [9.115, 4.668, 1.902], [0.275, 9.783, 9.139], [2.254, 5.044, 1.533], [3.775, 2.209, 9.569], [7.606, 6.372, 4.903], [9.298, 8.911, 6.34], [7.164, 3.017, 10.037], [1.89, 0.845, 1.489]]}}, "run_times": ["melt and quench on the learned potential PET-MAD-S 1.6 (with VASP's single points, to correct its pressure), 6 runs (99 to 102 atoms): 5,709 to 6,135 s each on 4 vCPUs (Intel Xeon).", "r²SCAN+rVV10 relaxation in VASP, 6 runs (99 to 102 atoms): 321 to 2,216 s each on 16 vCPUs (AMD EPYC, Intel Xeon).", "r²SCAN response to a field in VASP, 4 runs (99 to 102 atoms): 1,593 to 2,811 s each on 16 vCPUs (AMD EPYC).", "r²SCAN+rVV10 force constants in VASP, 4 runs (99 to 102 atoms): 586 to 987 s each on 16 vCPUs (AMD EPYC, Intel Xeon).", "r²SCAN+rVV10 elastic constants in VASP, 6 runs (99 to 102 atoms): 744 to 1,284 s each on 16 vCPUs (AMD EPYC, Intel Xeon).", "HSE06 levels in VASP, 4 runs (99 to 102 atoms): 198 to 306 s each on 16 vCPUs (AMD EPYC).", "r²SCAN optical spectrum in VASP, 4 runs (99 to 102 atoms): 646 to 1,242 s each on 16 vCPUs (AMD EPYC)."]}